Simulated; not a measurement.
{"formula": "CsK2NpO5", "space_group": "Immm", "property": "orbital make-up of the electronic states", "method": {"name": "r²SCAN, with Löwdin's projections of the states", "program": "our DFT code", "known_error": "In our tests on 61 crystals, our DFT code and VASP agreed within 0.05 eV on a centre and 1 point on a share nine times in ten, but another choice of orbitals often changes a share by 10 to 60% of itself, and typically moves a centre by 0.1 eV, or by 0.3 for an early metal's d and 0.7 for a metal's p."}, "notes": ["Our DFT code projects the states on free atoms' orbitals, made orthogonal by Löwdin's method, and our own script averages over energy, so counts and shares are approximate.", "A shell's centre is the mean energy of the middle 80% of its filled states, over all its element's atoms, and its marks are the means around their 10% and 90% points. Its count includes its share of the bonds, so a formally empty shell has one too.", "What a shell has below the lowest energy that is counted, as in the 2s bands of N, O and F, is left out, so its count can be short.", "Energies are from the valence-band top, and states are counted down to −12 eV, or −17 for Cs 5p and K 3p. A shell may have gaps between its marks, so its centre is a mean and needn't be a level. Weight in a distant band can pull a mark far out, and the centre too.", "In reality the 5f states of Np are much changed by spin–orbit coupling and by correlation, which are left out, so their figures are only a rough guide.", "The shares of the highest filled and the lowest empty state are means over any states that are degenerate with them. Those within 0.3 eV can differ, since a flatter band nearby can outweigh that state.", "The rest of the states lies in shells that aren't named, such as most elements' outer s, or in no orbital, as between the atoms. Most metals' empty p shells aren't projected on, so their neighbours' counts and shares take in part of that weight.", "The empty d shell of Cs isn't projected on, so the other atoms' shares take in part of that weight.", "The d shell of Np is wide enough to take in part of the neighbours' states, so its weight in the filled states can be too high.", "These states are calculated without spin–orbit coupling, which would split Cs 5p.", "The remaining notes are on the crystal's structure and ground state.", "Where empty 5f levels set the gap, that in r²SCAN can be far narrower than a hybrid functional's, and we haven't tested it against measurement.", "With spin–orbit coupling a gap in r²SCAN is usually too narrow, so it needn't be nearer the real one than the gap without."], "values": {"filled_shells": {"Cs 5p": {"electrons_per_atom": 5.9, "centre_eV": -7.16, "lower_mark_eV": -7.3, "upper_mark_eV": -6.3}, "K 3p": {"electrons_per_atom": 6.0, "centre_eV": -12.25, "lower_mark_eV": -12.4, "upper_mark_eV": -12.1}, "Np 6d": {"electrons_per_atom": 1.8, "centre_eV": -3.08, "lower_mark_eV": -4.2, "upper_mark_eV": -2.4}, "Np 5f": {"electrons_per_atom": 3.5, "centre_eV": -1.98, "lower_mark_eV": -2.7, "upper_mark_eV": -0.6}, "O 2p": {"electrons_per_atom": 4.7, "centre_eV": -1.94, "lower_mark_eV": -3.3, "upper_mark_eV": -0.3}}, "shares_within_0.3_eV_of_the_valence_band_top_percent": {"O 2p": 82, "Np 5f": 9, "the rest": 9}, "shares_within_0.3_eV_of_the_conduction_band_bottom_percent": {"Np 5f": 100}, "shares_of_the_highest_filled_state_percent": {"O 2p": 83, "Np 5f": 8, "the rest": 10}, "shares_of_the_lowest_empty_state_percent": {"Np 5f": 100}}, "structure": {"cell": {"a": 4.376, "b": 6.553, "c": 12.072}, "sites": [["Cs", "2a", 0, 0, 0], ["K", "4j", 0.5, 0, 0.273], ["Np", "2c", 0.5, 0.5, 0], ["O", "2d", 0.5, 0, 0.5], ["O", "8l", 0, 0.2065, 0.3843]], "relaxed_in": "r²SCAN", "starting_structure": "a calculated one from the Alexandria database"}, "ground_state": {"method": "r²SCAN", "program": "our DFT code", "energy_above_hull_meV_per_atom": 0, "magnetic_order": "none"}, "notes_on_the_results": {"notes": ["The highest energy at which Cs 5p holds most of the states is −6.80 eV, and the next band begins 3.05 eV above that. The highest energy at which K 3p holds most of the states is −12.05 eV, and the next band begins 4.65 eV above that."]}, "run_times": {"this_property": ["Our DFT code, r²SCAN single point with density of states (9 atoms, 6×6×6 k-mesh, 14×14×14 k-mesh for the density of states): 24 s on 16 vCPUs (AMD EPYC)."]}}